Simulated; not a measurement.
{"film": "amorphous In–Ga oxide (In:Ga = 1:2)", "defect": "an oxygen vacancy", "method": "Plane-wave PAW DFT in VASP 6.6.1, with the potentials In_d, Ga_d_GW, Zn, O and H, at 450 eV, in a periodic amorphous cell of about 72 metal atoms, made self-consistent at the one k-point (¼, ¼, ¼). Each run begins with a rough one in PBEsol, which in a charged cell gives a BRMIX warning, as it starts from neutral atoms. Every run is a single point at a structure that r²SCAN relaxed in our DFT code, in a cell that a learned potential had quenched. A defect's structure is a minimum from a search about one site. It needn't be the lowest there, nor its charge the stable one. The cell has one defect for about 100 O, and a uniform background cancels any charge. Its O are matched to the perfect film's by the least movement, which also names any vacant site, and a distance from the defect is from the nearest of that site and its H. r²SCAN and LAK are meta-GGAs, and HSE06 is a screened hybrid. A shift is a core electron's binding energy, as XPS sees it, less its element's mean in the perfect cell. An initial-state shift has no hole, and is that of the depth of r²SCAN's 1s level, for the metals too. A shift with the hole comes from the cost in total energy of taking an electron from one atom's O 1s, In 3d, Ga 2p or Zn 2p shell and out of the cell, while the valence electrons relax, without spin, and the atoms and the other core electrons are held. That cost less the 1s level's depth is set against its mean over eight O, or two atoms of that metal, drawn at random from the perfect cell, and the difference is added to the initial-state shift. A defect's cell is aligned with the perfect one on the levels of the half of the atoms that lie furthest from the defect. The atoms described are any hydroxyl's O, the nearest metal to any H on metal and, where electrons are trapped, the nearby metal or pair of metals whose spheres gain most s electrons in r²SCAN. Beside an H, those must also match the metals that hold the electrons in our DFT code. If that leaves no O or no metal, the most changed one is added, which is that within 4 Å whose 1s level the defect moves most, up or down. In, Ga and Zn count as bonded to O within 2.65, 2.35 and 2.5 Å, and to H within 2.45, 2.2 and 2.25, and H to O within 1.3.", "film's_making": "The film is modelled by 8 cubic, periodic and stoichiometric cells of 180 atoms, with no surface and no hydrogen of their own. A learned potential cooled each from a melt, at 10 K/ps from 1,900 to 700 K, at no pressure. r²SCAN relaxed the cells to zero pressure, though a cube keeps a shear stress of about 1 GPa, and aged them: it put a vacancy (neutral, and +2) or a proton at each O, or a hydride beside each metal atom, relaxed, undid that and relaxed again, and kept any form that was over 0.04 eV lower with no O–O or metal–metal bond. A wider search can still find lower ones. A sputtered or ALD film isn't made so, and its structure may differ.", "known_errors": "An initial-state shift can have the wrong sign beside a defect: in our first 450 or so defects, r²SCAN's hole added 0.4 to 1.0 eV at a hydroxyl, and took 0.3 to 1.0 eV from a metal with trapped electrons, 0.2 ± 0.1 from a hydride's metal and 0.1 ± 0.2 from an O beside a vacancy. Beside a charged defect that was alone, with no free carriers, the shifts would be roughly 0.2 eV higher for each positive charge and lower for each negative one, which can be 100% of them, and that isn't added. The few drawn atoms leave the zero of the shifts with a hole unsure by about 0.04 eV, or 8% of a shift of 0.5 eV. In five defects' cells, a cutoff of 600 eV or four k-points moved r²SCAN's shifts by at most 0.01 eV, or 2% of their mean size. Between gases, such shifts were within about 5% of those of PySCF with all electrons, though each metal had only two or three gases. No larger cell was tried, and no second code has repeated a film.", "lab_check": "Against hydroxyls' measured O 1s shifts in eight crystalline hydroxides and oxyhydroxides, r²SCAN's were 14% (0.16 eV) off on average, mostly too small, which passes our bar of 25%. LAK's and HSE06's were 12% off. In amorphous InGaZnO₄, ZnGa₂O₄ and ZnAl₂O₄, seven separations of O 1s from a metal's line, less the same in that metal's own oxide, were 92% (0.23 eV) off in r²SCAN, which misses that bar, though the sources themselves scatter by 0.1 to 0.3 eV. The shifts of metal–metal bonds in GaSe and InSe had the right sign and were 33% too small, but are too few for a test. No shift at a vacancy or a hydride was checked.", "series": "XPS shifts: oxygen vacancies in amorphous In–Ga oxide (In:Ga = 1:2)", "cell": {"name": "cell 3, site 121, from a later search", "atoms_with_no_defect": "In24 Ga48 O108", "side_Å": 12.97, "film's_density_g/cm³": 5.82}, "charge": "+2", "metals_about_the_vacant_site_in_the_perfect_film": "In2Ga2", "atoms_within_4_Å_of_the_defect_or_described_below,_by_their_numbers_in_this_cell,_xyz_in_Å": "the vacant site: 0.00 0.00 0.00; O 124: 1.53 -0.73 -0.87; In 5: 0.82 -1.57 0.90; Ga 34: -1.59 0.91 1.31; O 76: -1.02 -0.80 1.85; Ga 60: 1.29 0.91 -1.82; O 81: -0.03 1.74 1.67; In 17: -1.55 -1.20 -1.47; O 174: -2.45 0.45 -0.32; O 161: -0.23 0.05 -2.58; O 88: -0.59 -2.72 -0.26; O 144: 0.38 2.48 -1.30; O 82: 3.06 1.25 -0.73; O 100: 2.65 0.40 2.07; In 18: 0.26 3.43 0.51; Ga 66: -0.39 -0.76 3.61; O 111: 1.09 -2.05 2.92; O 73: 2.14 -3.07 0.21; In 11: 3.66 -0.84 -0.99; O 134: -3.22 -2.16 -0.07; In 2: 1.58 1.93 3.06", "atoms": [{"line": "O 1s of atom 76", "is": "the most changed O within 4 Å", "neighbours_(and_how_many_O_each_metal_has)": "Ga at 1.88 Å (4 O), Ga at 1.88 Å (5 O), In at 2.20 Å (5 O)", "from_the_defect_Å": 2.26, "in_the_perfect_film": "Ga at 1.85 Å (5 O), Ga at 1.89 Å (5 O), In at 2.28 Å (5 O)", "moved_from_there_Å": 0.37, "initial-state_shift_in_r²SCAN_eV": 0.24, "of_which_the_change_from_the_perfect_film_eV": 0.46, "shift_with_the_hole_eV": {"r²SCAN": 0.19, "LAK": 0.21, "HSE06": 0.2}}, {"line": "In 3d of atom 11", "is": "the most changed metal within 4 Å", "neighbours": "O at 2.01, 2.13, 2.14, 2.18 and 2.53 Å; nearest metal Ga at 3.06 Å", "from_the_defect_Å": 3.88, "in_the_perfect_film": "O at 2.02, 2.13, 2.13, 2.23, 2.33 and 2.43 Å; nearest metal Ga at 3.03 Å", "moved_from_there_Å": 0.44, "initial-state_shift_in_r²SCAN_eV": 0.29, "of_which_the_change_from_the_perfect_film_eV": 0.32, "shift_with_the_hole_eV": {"r²SCAN": 0.2, "LAK": 0.2, "HSE06": 0.21}}], "other_atoms_within_4_Å": {"columns": "the atom (and its neighbours), its distance from the defect in Å, its initial-state shift in r²SCAN, and the change in that from the perfect film, in eV", "rows": ["O 124 (In2Ga, was InGa2) 1.91 -0.31 0.18", "In 5 (5 O) 1.99 0.06 0.18", "Ga 34 (4 O, was 5 O) 2.25 0.06 0.22", "Ga 60 (5 O) 2.41 -0.14 0.18", "O 81 (In2Ga) 2.41 -0.13 0.29", "In 17 (6 O, was 7 O) 2.45 0.14 0.16", "O 174 (InGa3) 2.51 0.74 0.45", "O 161 (In2Ga) 2.59 -0.60 0.20", "O 88 (In3Ga) 2.80 0.24 0.23", "O 144 (InGa2) 2.83 0.33 0.01", "O 82 (InGa3) 3.38 -0.16 -0.22", "O 100 (In2Ga) 3.38 -0.42 -0.02", "In 18 (6 O, was 5 O) 3.48 0.24 -0.04", "Ga 66 (5 O) 3.71 -0.34 0.16", "O 111 (In3Ga) 3.73 -0.18 0.05", "O 73 (In2Ga) 3.75 -0.42 0.00", "O 134 (InGa3) 3.88 0.41 0.20", "In 2 (5 O) 3.95 0.17 0.06"]}, "initial-state_shifts_in_r²SCAN_of_the_cell's_107_O": {"mean_change_from_the_perfect_film_of_the_12_within_4_Å_eV": 0.15, "greatest_eV": {"here": 1.12, "at_the_same_sites_in_the_perfect_film": 1.06}, "number_over_+0.8_eV": {"here": 3, "at_the_same_sites_in_the_perfect_film": 1}}, "rough_addition_to_the_shifts_beside_the_defect_if_it_were_alone,_with_no_background_or_free_carriers,_as_a_point_charge_in_the_film's_calculated_static_permittivity_eV": 0.4, "mean_seconds_for_one_hole_on_16_vCPUs,_with_the_last_two_starting_from_r²SCAN's_orbitals": {"the start in PBEsol": 240, "r²SCAN": 313, "LAK": 332, "HSE06": 2398}, "run_times": ["r²SCAN ground state, with core levels and field gradients, in VASP, 2 runs (179 to 180 atoms): 336 to 1,068 s each on 16 vCPUs (AMD EPYC, Intel Xeon).", "single points with a core hole in r²SCAN, then LAK, then HSE06, in VASP, 2 runs (179 atoms): 2,701 to 3,866 s each on 16 vCPUs (AMD EPYC).", "LAK ground state, with core levels and field gradients, in VASP (179 atoms): 814 s on 16 vCPUs (Intel Xeon).", "HSE06 ground state, with core levels and field gradients, in VASP (179 atoms): 2,764 s on 16 vCPUs (Intel Xeon)."]}